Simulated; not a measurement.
{"step": "SiH3SiH2* → SiH3* + SiH2*", "face": "IrSi(011)", "about": "Part of a network of reactions for the thermal atomic layer deposition of IrSi on itself. The slab was cut from the crystal at rev-vdW-DF2's lattice (a = 5.556, b = 3.295, c = 6.265 Å), and is 7.4 Å thick, with its lowest 50% of atoms held and Si outermost. In rev-vdW-DF2 it had the lowest surface energy, by only 1 to 3%, of 38 endings of 9 low-index faces that aren't polar, each in its smallest cell, at chemical potentials midway between those of the film's equilibria with its two neighbouring solids. In rev-vdW-DF2's tests of this slab with Cl, CO and an adatom, a finer k-mesh than the energies' moved an energy of adsorption by up to 0.03 eV (1.6%), and more held layers by 0.07 eV (4.1%), where the percentages are of those energies' mean size.", "method": "Plane-wave PAW DFT in our DFT code. rev-vdW-DF2 made the structures and vibrations, from starts that learned potentials proposed, and r²SCAN+rVV10, optB88-vdW and RPBE are single points on those structures. optB88-vdW is close kin to rev-vdW-DF2, so their agreement shows little, and RPBE has no dispersion, so it binds large fragments too weakly. A star marks what is adsorbed. Each fragment is alone in its cell on a clean face, where a film that grows is crowded and rough. Energies are electronic, with no zero-point energy unless they say so. The slab is Ir48Si48, with its lowest 48 atoms held, in a cell of 1.57 nm² by 22.5 Å, with a dipole correction. Its k-mesh is 2×2 shifted for structures and 2×2 shifted for energies, which are extrapolated from a Gaussian smearing of 0.2 eV. Each energy had a search for lower electronic states. rev-vdW-DF2's also tested for a magnet, and the other methods have spin only where it found one. Wavenumbers are with the slab held still, so by the reduced mass the stretch of a bond to one of its atoms is too low, by up to about half where that atom is much the lighter. Reactants and products are each at their lowest found, and apart, from runs that aren't among those timed here. Atoms count as bonded within 1.22 times the sum of their covalent radii plus 0.1 Å, and hollows of different stacking aren't told apart.", "search": "The learned potential PET-MAD began 18 scans and 40 guesses with the bonds half made, and refined the lowest, which it also tried at 24 other places. Another learned potential climbed from 32 copies of the lowest tops. DFT tried 2 of the lowest paths, and a lower one may exist. Moves between sites and conformers are taken to be faster than the step. One calculator jumped between all these structures, which is the likely cause of any warning on its trajectory's energy.", "known_errors": ["Against 15 barriers of small molecules on Ru, Rh, Ir and NiAl, derived from measurements (three are those of functionals that match molecular beams, one of them RPBE), the mean absolute error was 0.41 eV (46% of the mean size) in rev-vdW-DF2, 0.50 (55%) in r²SCAN+rVV10, 0.35 (39%) in optB88-vdW and 0.16 (18%) in RPBE. On average rev-vdW-DF2 put the 7 from the gas 0.56 eV (77%) too low, the 5 splittings on the surface 0.29 eV (31%) too low and the 3 recombinations 0.28 eV (22%) too high. In rev-vdW-DF2, 29 differences between them of over 0.2 eV (0.87 on average) were 58% off, and 86% had the right sign. So rev-vdW-DF2 missed our pass mark (0.2 eV and 25%, with differences under 50% off and 85% right in sign). RPBE met it. Trends between faces are barely tested. No measured case had a halogen, a precursor or a large ligand, or was on Mo or a silicide.", "A random 162 steps were searched again on PET-MAD alone, about three times as hard and from another seed. In rev-vdW-DF2 its top was over 0.1 eV lower (about 14% of a typical barrier) in 24, and that much higher in 11. Only 10 of the lower ones were converged saddles that lead to the products, and those were at most 0.5 eV lower.", "As a test of the program alone, VASP made r²SCAN+rVV10 single points on the same structures for 1099 steps of smaller fragments without spin. Its barriers differed from our DFT code's by a mean 0.004 eV (0.6% of their mean size), and by at most 0.03."], "outcome": "The top is a saddle that was converged on DFT's forces, with a negative curvature along its mode. DFT relaxations from its two sides gave the structures before and after it. Those could stop at 0.05 eV/Å, so either may be a shelf and no true minimum.", "top_above_the_reactants_eV": {"rev-vdW-DF2": 0.67, "r²SCAN+rVV10": 0.7, "optB88-vdW": 0.7, "RPBE": 0.64, "range": "0.06 eV, 9% of their mean size (0.03 eV without RPBE)"}, "rates": {"about": "By transition-state theory, at kT/h over the highest in free energy of the top and the two sides, with no tunnelling, diffusion or count of equivalent paths. Where two fragments meet, a constant is per site, and is to be multiplied by both coverages. The adsorbate's atoms vibrate harmonically on a rigid slab, with imaginary modes and those under 50 cm⁻¹ raised to that, which understates the entropy of what is loosely bound.", "°C": [200, 300, 400], "forward": {"rev-vdW-DF2_zero_point_change_to_the_top_eV": -0.04, "rev-vdW-DF2_prefactor_over_the_top_at_300_°C_per_s": "4.1e+12", "log10_rate_constant_per_s": {"rev-vdW-DF2": [5.8, 7.1, 7.9], "r²SCAN+rVV10": [5.6, 6.8, 7.7], "optB88-vdW": [5.6, 6.9, 7.7], "RPBE": [6.2, 7.4, 8.2], "range": [0.6, 0.6, 0.5], "range_without_RPBE": [0.2, 0.3, 0.2]}}, "backward": {"rev-vdW-DF2_zero_point_change_to_the_top_eV": -0.02, "rev-vdW-DF2_prefactor_over_the_top_at_300_°C_per_s": "2.4e+12", "log10_rate_constant_per_s": {"rev-vdW-DF2": [-2.6, 0.1, 1.9], "r²SCAN+rVV10": [-3.9, -1.0, 1.0], "optB88-vdW": [-2.0, 0.5, 2.3], "RPBE": [-0.9, 1.4, 3.0], "range": [3.0, 2.4, 2.0], "range_without_RPBE": [1.9, 1.5, 1.3]}}}, "in_rev-vdW-DF2": {"apart": {"SiH3SiH2*": "Si to 2 Ir; Si to 1 Ir and 1 Si; H to 1 Si", "SiH2*": "Si to 2 Ir", "SiH3*": "Si to 2 Ir; H to 1 Ir"}, "along_the_path": {"before": {"eV_against_the_top_on_the_structures_mesh": -0.62, "parting_Si1–Si4_Å": 2.84, "bonded": "Si to 2 Ir; Si to 1 Ir and 1 Si; H to 1 Si"}, "top": {"eV_against_the_top_on_the_structures_mesh": 0.0, "parting_Si1–Si4_Å": 3.42, "bonded": "Si to 2 Ir; Si to 2 Ir and 2 Si; H to 1 Si"}, "after": {"eV_against_the_top_on_the_structures_mesh": -1.68, "parting_Si1–Si4_Å": 5.5, "bonded": "Si to 2 Ir (×2); H to 1 Si"}}, "at_the_top": {"bonds_to_the_slab_Å": {"Si1–Ir(s)": [2.37, 2.38], "Si4–Si(s)": [2.44, 2.59], "Si4–Ir(s)": [2.57, 2.69], "H6–Si(s)": [1.66]}, "own_bonds_Å": {"Si1–H2": 1.51, "Si1–H3": 1.5, "Si4–H5": 1.5, "Si4–H6": 1.71, "Si4–H7": 1.5}, "bader_charge_e": 0.68, "bader_charges_e": {"Si1": 1.99, "H2": -0.65, "H3": -0.64, "Si4": 1.92, "H5": -0.62, "H6": -0.72, "H7": -0.6}, "work_function_eV": {"clean": 4.95, "with_it": 4.83}, "d_band_centre_of_the_bonded_atoms_when_clean_eV": -2.1, "largest_move_of_a_slab_atom_Å": 0.37, "wavenumbers_cm-1": "111i 107 184 245 276 327 358 480 493 512 541 608 729 923 945 1136 1469 2044 2051 2081 2116", "structure_Å": "Si1 0.00 0.00 1.41; H2 -1.01 -0.92 2.04; H3 0.53 0.87 2.51; Si4 3.02 -1.58 1.70; H5 2.19 -1.28 2.91; H6 2.54 -3.22 1.71; H7 4.39 -1.81 2.27; Ir(s) -0.58 1.03 -0.66; Ir(s) 1.48 -0.86 -0.23; Ir(s) 4.00 -1.88 -0.80; Si(s) 3.48 0.42 0.10; Si(s) 2.14 -3.20 0.10"}}, "notes": ["Past the top further bonds part, to give 2 SiH2* + H*, so the path doesn't end at the equation's products, and any backward rate follows only from detailed balance."], "run_times": ["a search for a fragment's poses with the learned potential PET-MAD (103 atoms): 448 s on 16 vCPUs (Intel Xeon).", "a search for a step's saddles with the learned potential PET-MAD (103 atoms): 966 s on 16 vCPUs (AMD EPYC).", "rev-vdW-DF2 search for a saddle and its ends in our DFT code, with the learned potential PET-MAD choosing the steps, 2 runs (103 atoms): 691 to 3,143 s each on 16 vCPUs (AMD EPYC).", "rev-vdW-DF2 relaxation of a slab in our DFT code (96 atoms): 55 s on 16 vCPUs (AMD EPYC).", "rev-vdW-DF2 single point on a slab in our DFT code, with a search for lower electronic states, 3 runs (96 to 103 atoms): 24 to 280 s each on 16 vCPUs (AMD EPYC).", "r²SCAN+rVV10 single point on a slab in our DFT code, with a search for lower electronic states, 2 runs (96 to 103 atoms): 126 to 176 s each on 16 vCPUs (AMD EPYC, Intel Xeon).", "optB88-vdW single point on a slab in our DFT code, with a search for lower electronic states, 2 runs (96 to 103 atoms): 24 to 73 s each on 16 vCPUs (AMD EPYC, Intel Xeon).", "RPBE single point on a slab in our DFT code, with a search for lower electronic states, 2 runs (96 to 103 atoms): 22 to 24 s each on 16 vCPUs (AMD EPYC).", "searches for saddles and their ends with a learned potential, and not DFT (103 atoms): 24 s on one shared H100.", "rev-vdW-DF2 force constants of an adsorbate by finite differences in our DFT code, 2 runs (103 atoms): 375 to 1,335 s each on 16 vCPUs (Intel Xeon)."]}